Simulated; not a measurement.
{"formula": "CaGa2Al4", "space_group": "Cmmm", "property": "electric field gradients and quadrupole couplings", "method": {"name": "r²SCAN", "program": "dft", "known_error": "In our tests on 74 crystals, 83 quadrupole couplings of various elements lay typically 10% from the measured ones, and within 25% four times in five, though small ones can be far off."}, "notes": ["The gradients are for atoms at rest. Vzz is the tensor's principal value of largest size. A coupling is the size of eQVzz/h, for the isotope's tabulated quadrupole moment Q (Stone, IAEA, INDC(NDS)-0833, 2021). A site's number counts its element's sites in the structure's order."], "caution": "Some of these results are doubtful; see the notes after them.", "structure": {"cell": {"a": 4.185, "b": 15.249, "c": 4.114}, "sites": [["Ca", "2a", 0, 0, 0], ["Ga", "4j", 0, 0.4181, 0.5], ["Al", "4i", 0, 0.3103, 0], ["Al", "4j", 0, 0.184, 0.5]], "relaxed_in": "r²SCAN", "starting_structure": "a calculated one from the Alexandria database"}, "values": {"sites": {"Ca": {"Vzz_1e21_V_per_m2": 0.92, "asymmetry": 0.49, "isotope": "43Ca", "quadrupole_coupling_size_MHz": 0.904, "highest_NQR_line_MHz": 0.189}, "Ga": {"Vzz_1e21_V_per_m2": 1.42, "asymmetry": 0.28, "isotope": "69Ga", "quadrupole_coupling_size_MHz": 5.88, "highest_NQR_line_MHz": 2.98}, "Al1": {"Vzz_1e21_V_per_m2": 0.97, "asymmetry": 0.25, "Vzz_axis": "along a", "isotope": "27Al", "quadrupole_coupling_size_MHz": 3.45, "highest_NQR_line_MHz": 1.02}, "Al2": {"Vzz_1e21_V_per_m2": 1.19, "asymmetry": 0.47, "Vzz_axis": "along c", "isotope": "27Al", "quadrupole_coupling_size_MHz": 4.23, "highest_NQR_line_MHz": 1.22}}}, "ground_state": {"method": "r²SCAN", "program": "dft", "energy_above_hull_meV_per_atom": 61, "magnetic_order": "none"}, "notes_on_the_results": {"notes": ["By Löwdin's projections, Al1's p orbital along the axis of Vzz holds 0.66 electrons, and the two across it 0.70 each on average; Al2's p orbital along the axis of Vzz holds 0.64 electrons, and the two across it 0.69 each on average. These counts move charge from anions to cations, so they compare only between sites with like neighbours, and to about 0.03 electron. In our tests an imbalance of under 0.2 electron followed the gradient poorly.", "At Ca and Ga, a coarser mesh of k-points may change the gradient by up to a quarter, or by 0.04 × 10²¹ V/m² where it is small."]}, "run_times": {"this_property": ["r²SCAN single point with electric field gradients, 2 runs (7 atoms): 5 s (1,500 k-points) and 27 s (2,940 k-points) on 16 vCPUs.", "r²SCAN single point (7 atoms, 672 k-points): 29 s on 4 vCPUs (Intel Xeon).", "Together these used 10 vCPU-minutes."]}}